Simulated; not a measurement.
{"formula": "Bi2ZnB2O7", "space_group": "Pba2", "property": "the elastic constants, and the bulk, shear and Young's moduli", "method": {"name": "small strains, starting from the crystal as relaxed in RPBE", "program": "our DFT code", "run_in": "RPBE", "as_run": ["Our DFT code strained the relaxed crystal, in RPBE."], "in_general": "The cell is strained slightly along each independent direction, its atoms are relaxed, and the elastic constants are read from the stresses, in the ground state's own method and magnetic order. The moduli are Hill's means for a dense polycrystal at 0 K. They say how a perfect crystal gives at first, and nothing of when it yields or breaks. Our DFT code, VASP or ABINIT gives the forces and stresses, and our own scripts fit the constants to them. Outside our DFT code they also relax the atoms, and they correct VASP's stress for its cutoff."}, "notes": ["Our DFT code strained the relaxed crystal, in RPBE."], "values": {"bulk_modulus_in_GPa": 72, "shear_modulus_in_GPa": 40, "Young's_modulus_in_GPa": 102}, "structure": {"cell": {"a": 11.097, "b": 11.316, "c": 5.002}, "sites": [["Bi", "4c", 0.02, 0.1918, 0.0006], ["Bi", "4c", 0.1816, 0.5378, 0], ["Zn", "4c", 0.2439, 0.2632, 0.5095], ["B", "4c", 0.0133, 0.6258, 0.4553], ["B", "4c", 0.1149, 0.9805, 0.4921], ["O", "2a", 0, 0, 0.6131], ["O", "2b", 0, 0.5, 0.3648], ["O", "4c", 0.0196, 0.6405, 0.748], ["O", "4c", 0.0881, 0.3019, 0.3309], ["O", "4c", 0.1275, 0.6727, 0.3145], ["O", "4c", 0.1355, 0.0244, 0.2408], ["O", "4c", 0.1952, 0.9174, 0.6423], ["O", "4c", 0.2023, 0.1793, 0.8438]], "relaxed_in": "RPBE", "starting_structure": "a measured one from the Crystallography Open Database"}, "notes_on_the_results": {"notes": ["Elastic constants in GPa (atoms relaxed under strains of about 1%, x along a and y in the plane of a and b): C₁₁ = 133, C₁₂ = 38.1, C₁₃ = 45.8, C₂₂ = 97.3, C₂₃ = 57.7, C₃₃ = 144, C₄₄ = 42.3, C₅₅ = 44.0, C₆₆ = 41.6.", "A polycrystal, by Hill's mean: bulk modulus 71.8 GPa, shear modulus 40.4 GPa, Young's modulus 102 GPa, Poisson's ratio 0.26."]}, "run_times": {"this_calculation": ["Our DFT code, RPBE relaxation in a fixed cell for the elastic constants, 7 runs (48 atoms, 32 k-points): from 57 s (4 steps) to 7.2 min (12 steps) on 16 vCPUs, summing to 21 min."]}}